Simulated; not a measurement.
{"series": "F atoms in place of O in amorphous In–Ga–Zn oxide (In:Ga:Zn = 1:2:1)", "what_changes": "the site, named by the metals about the O that was taken out", "about": "These values are gathered from the members' own records, and the series may have further members that aren't given here. A pair of members is compared in the methods that have both. The methods disagree on it if two put it in opposite orders, each by more than any stated margin, and it's otherwise too close to tell if one is within that margin. Signs are counted likewise. A percentage is null where the mean size is within the margin. Agreement between methods doesn't show that they're right.", "quantities": [{"quantity": "the level (+1/−1) from the conduction edge, in eV", "methods_and_checks": ["Plane-wave PAW DFT in our DFT code, in periodic amorphous cells of about 72 metal atoms that a learned potential quenched and r²SCAN relaxed. r²SCAN found the structures, and the hybrids are single points there. DD-PBE0 has 1/ε∞ of exact exchange, and HISS is a double range-separated hybrid. Each site is an O that was chosen at random, apart from its cell's others. \"HSE06, relaxed\" is no single point, but has each structure converged again in HSE06. At each charge DFT relaxed starting structures about the site. Where a first round of those gave a form of the wanted sort, with an even number of electrons, a learned potential proposed more. The lowest form of that sort was taken, which needn't be the lowest in the cell. Where hops were searched, it then settled, step by step, into any lower minimum that it reaches with its charge kept, either over less than 0.2 eV or, if that minimum is no hop away, by a way no higher than its lowest hop. The film wasn't annealed about it. At +1 it's the ion F⁻ at the chosen O's site, or within 2.5 Å of it. At −1, r²SCAN searched for a form that traps two further electrons on metals, of which one lies within 4.2 Å of that site or of the ion. Where there is none, or the level (+1/−1) lies over the conduction edge, it's a shallow donor as far as this search shows, and any such trap is at most metastable. Its starts had the ion at or beside its site, so that form and level are for an ion that has had no time to diffuse away. Parting into a neutral vacancy and a distant ion is often lower, and is estimated apart, where both were calculated. That adds the vacancy's formation energy to that of the added ion that is its cell's lowest in r²SCAN, with no interaction or barrier. Charge 0 wasn't searched, since all three traps of one electron that we tested gave it to the band in a larger cell. A formation energy has the Fermi level at the same method's conduction edge, counts F from ½F₂ and O from ½O₂ at rest, and has Kumagai and Oba's correction for a charge's images. A level (q/q′) is the Fermi level at which those charges' lowest forms tie. Unless they say otherwise, levels are counted from the same method's conduction edge in the perfect cell, with its atoms at rest, so a positive one is in the band. The valence edge is that cell's highest filled level, and a level under it means that the holes would rather be in the band. Two charges' forms may lie at different places, and what is calculated from both then includes the energy of that move. A site that has no such form, as one that traps nothing, has no value. At 30 sites of ten such defects in three compositions, r²SCAN's search was repeated with up to twice the starts and other random shakes. Of their 55 forms, 51 kept their energy within 0.05 eV. The other four differed by 0.3 to 0.5 eV (20 to 35% of r²SCAN's mean gap), two each way, so a search can miss a lower form. The two that fell were among the five traps beside F or Cl, so the level (+1/−1) may well be too high, there by 0.15 eV. In cells four times as large, relaxed again in r²SCAN at the lower cutoff and with no new search, 55 formation energies moved by 0.13 eV, and 39 levels by 0.12 (root mean squares; both about 9% of that gap). Those of charged added O, of two holes and of two trapped electrons moved by up to 0.5. At the same structures, 16 r²SCAN levels differed in VASP by 0.04 eV, and 47 formation energies by 0.08 (root mean squares; 3 and 6% of that gap). From each method's conduction edge, 27 two-electron levels of added O, and of N, F or Cl in an O's place, lay on average 0.60 eV higher in r²SCAN than in the RPA with G₀W₀'s edge, and 0.42 higher in HSE06 (20 and 14% of G₀W₀'s gap). DD-PBE0's and HISS's differed from the RPA's by 2 and 4% of it (root mean squares). No energy or level of this defect in an amorphous film was compared with a measurement, so those and their trends with composition are unchecked. In crystals, the enthalpies of making ZnF₂ and GaF₃ from their metals' oxides and F₂, with O₂ given off, were compared with measured ones, at 298 K and with r²SCAN's harmonic modes. HSE06's were 2.5% off (0.05 eV for each F; a root mean square), within our bar of 0.2 eV, r²SCAN's and DD-PBE0's 3%, and HISS's 6%. In crystalline In₂O₃ and ZnO, r²SCAN's search found no form that traps further electrons. That agrees with measured films of In₂O₃ and (Mg,Zn)O, in which F is a shallow donor, though most of their F gives no carrier. HSE06's gap of amorphous InGaZnO₄ is 21% under measured ones, and DD-PBE0's and HISS's are 8 to 9% over."], "members": [{"member": "cell 1, site 132 (InGa2Zn)", "note": "One of its forms is shallow in r²SCAN.", "HSE06": 0.31, "DD-PBE0": -0.13, "HISS": -0.05, "HSE06, relaxed": 0.27}, {"member": "cell 1, site 136 (Ga3)", "note": "One of its forms is shallow in r²SCAN.", "HSE06": 1.02, "DD-PBE0": 0.61, "HISS": 0.81, "HSE06, relaxed": 0.97}, {"member": "cell 2, site 126 (In2Ga)", "r²SCAN": 0.42, "DD-PBE0": -0.18, "HISS": -0.03, "HSE06, relaxed": 0.2}, {"member": "cell 2, site 98 (InGaZn)", "note": "One of its forms is shallow in r²SCAN.", "DD-PBE0": 0.25, "HISS": 0.37, "HSE06, relaxed": 0.64}, {"member": "cell 3, site 118 (InGaZn)", "note": "A form of it settled lower while its hops were searched. One of its forms is shallow in r²SCAN.", "HSE06": 0.61, "DD-PBE0": 0.21}, {"member": "cell 3, site 150 (InGa2Zn)", "note": "Its charges' forms lie 3.5 Å apart. A form of it settled lower while its hops were searched. One of its forms is shallow in r²SCAN.", "HSE06": 0.82, "DD-PBE0": 0.41, "HISS": 0.61}, {"member": "cell 4, site 139 (Ga3)", "note": "Its charges' forms lie 2.9 Å apart.", "r²SCAN": 0.39, "HSE06": 0.22, "DD-PBE0": -0.2, "HISS": -0.04, "HSE06, relaxed": 0.18}, {"member": "cell 4, site 90 (GaZn3)", "note": "A form of it settled lower while its hops were searched. One of its forms is shallow in r²SCAN.", "r²SCAN": 0.9, "HSE06": 0.74, "DD-PBE0": 0.33, "HSE06, relaxed": 0.7}, {"member": "cell 5, site 157 (In2GaZn)", "r²SCAN": 0.7, "HSE06": 0.47, "DD-PBE0": 0.05, "HISS": 0.21}, {"member": "cell 5, site 163 (InGaZn2)", "note": "One of its forms is shallow in r²SCAN.", "HSE06": 0.48, "DD-PBE0": 0.05, "HISS": 0.2, "HSE06, relaxed": 0.45}, {"member": "cell 6, site 138 (InGa2)", "HSE06": 0.67, "HSE06, relaxed": 0.63}, {"member": "cell 6, site 161 (InGaZn)", "note": "One of its forms is shallow in r²SCAN.", "HSE06": 0.65, "DD-PBE0": 0.23, "HISS": 0.42, "HSE06, relaxed": 0.62}, {"member": "cell 7, site 159 (Ga2Zn)", "note": "One of its forms is shallow in r²SCAN.", "HSE06": 0.7, "DD-PBE0": 0.3, "HISS": 0.47, "HSE06, relaxed": 0.67}, {"member": "cell 7, site 97 (InGa2)", "note": "One of its forms is shallow in r²SCAN.", "r²SCAN": 0.8, "DD-PBE0": 0.13, "HISS": 0.27, "HSE06, relaxed": 0.52}, {"member": "cell 8, site 113 (Ga2Zn)", "note": "Its defect led to a lower form of the cell. Its charges' forms lie 2.1 Å apart.", "r²SCAN": 0.57, "HSE06": 0.42, "DD-PBE0": 0.0, "HISS": 0.18, "HSE06, relaxed": 0.37}, {"member": "cell 8, site 91 (InZn2)", "r²SCAN": 0.39, "HSE06": 0.18, "DD-PBE0": -0.25, "HISS": -0.09, "HSE06, relaxed": 0.15}]}, {"quantity": "the formation energy at charge +1, in eV", "methods_and_checks": ["Plane-wave PAW DFT in our DFT code, in periodic amorphous cells of about 72 metal atoms that a learned potential quenched and r²SCAN relaxed. r²SCAN found the structures, and the hybrids are single points there. DD-PBE0 has 1/ε∞ of exact exchange, and HISS is a double range-separated hybrid. Each site is an O that was chosen at random, apart from its cell's others. \"HSE06, relaxed\" is no single point, but has each structure converged again in HSE06. At each charge DFT relaxed starting structures about the site. Where a first round of those gave a form of the wanted sort, with an even number of electrons, a learned potential proposed more. The lowest form of that sort was taken, which needn't be the lowest in the cell. Where hops were searched, it then settled, step by step, into any lower minimum that it reaches with its charge kept, either over less than 0.2 eV or, if that minimum is no hop away, by a way no higher than its lowest hop. The film wasn't annealed about it. At +1 it's the ion F⁻ at the chosen O's site, or within 2.5 Å of it. At −1, r²SCAN searched for a form that traps two further electrons on metals, of which one lies within 4.2 Å of that site or of the ion. Where there is none, or the level (+1/−1) lies over the conduction edge, it's a shallow donor as far as this search shows, and any such trap is at most metastable. Its starts had the ion at or beside its site, so that form and level are for an ion that has had no time to diffuse away. Parting into a neutral vacancy and a distant ion is often lower, and is estimated apart, where both were calculated. That adds the vacancy's formation energy to that of the added ion that is its cell's lowest in r²SCAN, with no interaction or barrier. Charge 0 wasn't searched, since all three traps of one electron that we tested gave it to the band in a larger cell. A formation energy has the Fermi level at the same method's conduction edge, counts F from ½F₂ and O from ½O₂ at rest, and has Kumagai and Oba's correction for a charge's images. A level (q/q′) is the Fermi level at which those charges' lowest forms tie. Unless they say otherwise, levels are counted from the same method's conduction edge in the perfect cell, with its atoms at rest, so a positive one is in the band. The valence edge is that cell's highest filled level, and a level under it means that the holes would rather be in the band. Two charges' forms may lie at different places, and what is calculated from both then includes the energy of that move. A site that has no such form, as one that traps nothing, has no value. At 30 sites of ten such defects in three compositions, r²SCAN's search was repeated with up to twice the starts and other random shakes. Of their 55 forms, 51 kept their energy within 0.05 eV. The other four differed by 0.3 to 0.5 eV (20 to 35% of r²SCAN's mean gap), two each way, so a search can miss a lower form. The two that fell were among the five traps beside F or Cl, so the level (+1/−1) may well be too high, there by 0.15 eV. In cells four times as large, relaxed again in r²SCAN at the lower cutoff and with no new search, 55 formation energies moved by 0.13 eV, and 39 levels by 0.12 (root mean squares; both about 9% of that gap). Those of charged added O, of two holes and of two trapped electrons moved by up to 0.5. At the same structures, 16 r²SCAN levels differed in VASP by 0.04 eV, and 47 formation energies by 0.08 (root mean squares; 3 and 6% of that gap). From each method's conduction edge, 27 two-electron levels of added O, and of N, F or Cl in an O's place, lay on average 0.60 eV higher in r²SCAN than in the RPA with G₀W₀'s edge, and 0.42 higher in HSE06 (20 and 14% of G₀W₀'s gap). DD-PBE0's and HISS's differed from the RPA's by 2 and 4% of it (root mean squares). No energy or level of this defect in an amorphous film was compared with a measurement, so those and their trends with composition are unchecked. In crystals, the enthalpies of making ZnF₂ and GaF₃ from their metals' oxides and F₂, with O₂ given off, were compared with measured ones, at 298 K and with r²SCAN's harmonic modes. HSE06's were 2.5% off (0.05 eV for each F; a root mean square), within our bar of 0.2 eV, r²SCAN's and DD-PBE0's 3%, and HISS's 6%. In crystalline In₂O₃ and ZnO, r²SCAN's search found no form that traps further electrons. That agrees with measured films of In₂O₃ and (Mg,Zn)O, in which F is a shallow donor, though most of their F gives no carrier. HSE06's gap of amorphous InGaZnO₄ is 21% under measured ones, and DD-PBE0's and HISS's are 8 to 9% over."], "members": [{"member": "cell 1, site 132 (InGa2Zn)", "note": "Its own metals are InGaZn.", "r²SCAN": -0.69, "DD-PBE0": 0.0, "HISS": -0.05, "HSE06, relaxed": -0.4}, {"member": "cell 1, site 136 (Ga3)", "note": "Its own metals are GaZn.", "r²SCAN": -1.07, "DD-PBE0": -0.4, "HISS": -0.48, "HSE06, relaxed": -0.8}, {"member": "cell 2, site 126 (In2Ga)", "note": "Its own metals are In3. ", "HSE06": -0.52, "DD-PBE0": -0.09, "HISS": -0.14, "HSE06, relaxed": -0.48}, {"member": "cell 2, site 98 (InGaZn)", "note": "Its own metals are InGa. ", "r²SCAN": -1.48, "HSE06": -1.23, "DD-PBE0": -0.8, "HISS": -0.88, "HSE06, relaxed": -1.19}, {"member": "cell 3, site 118 (InGaZn)", "note": "Its own metals are GaZn. A form of it settled lower while its hops were searched.", "r²SCAN": -0.97, "HSE06": -0.83, "DD-PBE0": -0.42, "HSE06, relaxed": -0.8}, {"member": "cell 3, site 150 (InGa2Zn)", "note": "Its own metals are InGaZn. A form of it settled lower while its hops were searched.", "r²SCAN": -1.13, "HSE06": -0.97, "HISS": -0.72, "HSE06, relaxed": -0.94}, {"member": "cell 4, site 139 (Ga3)", "note": "Its own metals are Ga2.", "r²SCAN": -0.71, "HSE06": -0.54, "DD-PBE0": -0.14, "HISS": -0.31, "HSE06, relaxed": -0.5}, {"member": "cell 4, site 90 (GaZn3)", "note": "Its own metals are Zn3. A form of it settled lower while its hops were searched.", "r²SCAN": -1.42, "HSE06": -1.21, "HISS": -0.82}, {"member": "cell 5, site 157 (In2GaZn)", "note": "Its own metals are In2Zn.", "r²SCAN": -1.22, "HSE06": -1.03, "DD-PBE0": -0.63, "HISS": -0.85}, {"member": "cell 5, site 163 (InGaZn2)", "note": "Its own metals are InGa.", "DD-PBE0": -0.21, "HISS": -0.45}, {"member": "cell 6, site 138 (InGa2)", "HSE06": -0.7, "DD-PBE0": -0.27, "HISS": -0.34, "HSE06, relaxed": -0.66}, {"member": "cell 6, site 161 (InGaZn)", "note": "Its own metals are GaZn.", "r²SCAN": -1.13, "HSE06": -0.95, "DD-PBE0": -0.53, "HISS": -0.63, "HSE06, relaxed": -0.92}, {"member": "cell 7, site 159 (Ga2Zn)", "note": "Its own metals are Ga2.", "r²SCAN": -1.33, "HSE06": -1.14, "DD-PBE0": -0.71, "HISS": -0.8, "HSE06, relaxed": -1.11}, {"member": "cell 7, site 97 (InGa2)", "r²SCAN": -1.0, "HSE06": -0.75, "DD-PBE0": -0.32, "HISS": -0.37, "HSE06, relaxed": -0.72}, {"member": "cell 8, site 113 (Ga2Zn)", "note": "Its own metals are GaZn. Its defect led to a lower form of the cell. ", "r²SCAN": -0.67, "HSE06": -0.47, "DD-PBE0": -0.05, "HISS": -0.14}, {"member": "cell 8, site 91 (InZn2)", "DD-PBE0": -0.1, "HISS": -0.11, "HSE06, relaxed": -0.52}]}, {"quantity": "the formation energy at charge −1, in eV", "methods_and_checks": ["Plane-wave PAW DFT in our DFT code, in periodic amorphous cells of about 72 metal atoms that a learned potential quenched and r²SCAN relaxed. r²SCAN found the structures, and the hybrids are single points there. DD-PBE0 has 1/ε∞ of exact exchange, and HISS is a double range-separated hybrid. Each site is an O that was chosen at random, apart from its cell's others. \"HSE06, relaxed\" is no single point, but has each structure converged again in HSE06. At each charge DFT relaxed starting structures about the site. Where a first round of those gave a form of the wanted sort, with an even number of electrons, a learned potential proposed more. The lowest form of that sort was taken, which needn't be the lowest in the cell. Where hops were searched, it then settled, step by step, into any lower minimum that it reaches with its charge kept, either over less than 0.2 eV or, if that minimum is no hop away, by a way no higher than its lowest hop. The film wasn't annealed about it. At +1 it's the ion F⁻ at the chosen O's site, or within 2.5 Å of it. At −1, r²SCAN searched for a form that traps two further electrons on metals, of which one lies within 4.2 Å of that site or of the ion. Where there is none, or the level (+1/−1) lies over the conduction edge, it's a shallow donor as far as this search shows, and any such trap is at most metastable. Its starts had the ion at or beside its site, so that form and level are for an ion that has had no time to diffuse away. Parting into a neutral vacancy and a distant ion is often lower, and is estimated apart, where both were calculated. That adds the vacancy's formation energy to that of the added ion that is its cell's lowest in r²SCAN, with no interaction or barrier. Charge 0 wasn't searched, since all three traps of one electron that we tested gave it to the band in a larger cell. A formation energy has the Fermi level at the same method's conduction edge, counts F from ½F₂ and O from ½O₂ at rest, and has Kumagai and Oba's correction for a charge's images. A level (q/q′) is the Fermi level at which those charges' lowest forms tie. Unless they say otherwise, levels are counted from the same method's conduction edge in the perfect cell, with its atoms at rest, so a positive one is in the band. The valence edge is that cell's highest filled level, and a level under it means that the holes would rather be in the band. Two charges' forms may lie at different places, and what is calculated from both then includes the energy of that move. A site that has no such form, as one that traps nothing, has no value. At 30 sites of ten such defects in three compositions, r²SCAN's search was repeated with up to twice the starts and other random shakes. Of their 55 forms, 51 kept their energy within 0.05 eV. The other four differed by 0.3 to 0.5 eV (20 to 35% of r²SCAN's mean gap), two each way, so a search can miss a lower form. The two that fell were among the five traps beside F or Cl, so the level (+1/−1) may well be too high, there by 0.15 eV. In cells four times as large, relaxed again in r²SCAN at the lower cutoff and with no new search, 55 formation energies moved by 0.13 eV, and 39 levels by 0.12 (root mean squares; both about 9% of that gap). Those of charged added O, of two holes and of two trapped electrons moved by up to 0.5. At the same structures, 16 r²SCAN levels differed in VASP by 0.04 eV, and 47 formation energies by 0.08 (root mean squares; 3 and 6% of that gap). From each method's conduction edge, 27 two-electron levels of added O, and of N, F or Cl in an O's place, lay on average 0.60 eV higher in r²SCAN than in the RPA with G₀W₀'s edge, and 0.42 higher in HSE06 (20 and 14% of G₀W₀'s gap). DD-PBE0's and HISS's differed from the RPA's by 2 and 4% of it (root mean squares). No energy or level of this defect in an amorphous film was compared with a measurement, so those and their trends with composition are unchecked. In crystals, the enthalpies of making ZnF₂ and GaF₃ from their metals' oxides and F₂, with O₂ given off, were compared with measured ones, at 298 K and with r²SCAN's harmonic modes. HSE06's were 2.5% off (0.05 eV for each F; a root mean square), within our bar of 0.2 eV, r²SCAN's and DD-PBE0's 3%, and HISS's 6%. In crystalline In₂O₃ and ZnO, r²SCAN's search found no form that traps further electrons. That agrees with measured films of In₂O₃ and (Mg,Zn)O, in which F is a shallow donor, though most of their F gives no carrier. HSE06's gap of amorphous InGaZnO₄ is 21% under measured ones, and DD-PBE0's and HISS's are 8 to 9% over."], "members": [{"member": "cell 1, site 132 (InGa2Zn)", "note": "Its own metals are InGa. One of its forms is shallow in r²SCAN.", "HSE06": 0.18, "DD-PBE0": -0.27, "HISS": -0.16, "HSE06, relaxed": 0.15}, {"member": "cell 1, site 136 (Ga3)", "note": "Its own metals are Ga2Zn. One of its forms is shallow in r²SCAN.", "HSE06": 1.2, "DD-PBE0": 0.81, "HISS": 1.14, "HSE06, relaxed": 1.14}, {"member": "cell 2, site 126 (In2Ga)", "note": "Its own metals are In3. ", "r²SCAN": 0.06, "HSE06": -0.04, "DD-PBE0": -0.45, "HISS": -0.2, "HSE06, relaxed": -0.07}, {"member": "cell 2, site 98 (InGaZn)", "note": "Its own metals are InGa. One of its forms is shallow in r²SCAN.", "HSE06": 0.12, "DD-PBE0": -0.3, "HISS": -0.13, "HSE06, relaxed": 0.08}, {"member": "cell 3, site 118 (InGaZn)", "note": "Its own metals are GaZn. One of its forms is shallow in r²SCAN.", "HSE06": 0.4, "DD-PBE0": 0.0, "HISS": 0.3, "HSE06, relaxed": 0.36}, {"member": "cell 3, site 150 (InGa2Zn)", "note": "Its own metals are InGaZn2. One of its forms is shallow in r²SCAN.", "HSE06": 0.67, "DD-PBE0": 0.25, "HISS": 0.5, "HSE06, relaxed": 0.63}, {"member": "cell 4, site 139 (Ga3)", "note": "Its own metals are InZn2.", "r²SCAN": 0.06, "HSE06": -0.11, "HISS": -0.4, "HSE06, relaxed": -0.14}, {"member": "cell 4, site 90 (GaZn3)", "note": "Its own metals are Zn3. One of its forms is shallow in r²SCAN.", "HSE06": 0.27, "DD-PBE0": -0.11, "HISS": 0.28}, {"member": "cell 5, site 157 (In2GaZn)", "note": "Its own metals are In2Zn.", "r²SCAN": 0.19, "HSE06": -0.08, "DD-PBE0": -0.53, "HSE06, relaxed": -0.12}, {"member": "cell 5, site 163 (InGaZn2)", "note": "Its own metals are InZn. One of its forms is shallow in r²SCAN.", "HSE06": 0.37, "DD-PBE0": -0.11, "HISS": -0.05, "HSE06, relaxed": 0.34}, {"member": "cell 6, site 138 (InGa2)", "note": "Its own metals are GaZn.", "r²SCAN": 0.79, "HSE06": 0.63, "DD-PBE0": 0.2, "HISS": 0.42}, {"member": "cell 6, site 161 (InGaZn)", "note": "Its own metals are GaZn. One of its forms is shallow in r²SCAN.", "HSE06": 0.35, "DD-PBE0": -0.06, "HISS": 0.21, "HSE06, relaxed": 0.32}, {"member": "cell 7, site 159 (Ga2Zn)", "note": "Its own metals are InGa2. One of its forms is shallow in r²SCAN.", "HSE06": 0.27, "DD-PBE0": -0.12, "HISS": 0.15, "HSE06, relaxed": 0.23}, {"member": "cell 7, site 97 (InGa2)", "note": "Its own metals are InGa. One of its forms is shallow in r²SCAN.", "r²SCAN": 0.6, "HSE06": 0.37, "DD-PBE0": -0.06, "HISS": 0.17, "HSE06, relaxed": 0.33}, {"member": "cell 8, site 113 (Ga2Zn)", "note": "Its own metals are GaZn. Its defect led to a lower form of the cell. ", "r²SCAN": 0.48, "HSE06": 0.36, "DD-PBE0": -0.05, "HISS": 0.22, "HSE06, relaxed": 0.31}, {"member": "cell 8, site 91 (InZn2)", "note": "Its own metals are InZn.", "r²SCAN": -0.07, "HSE06": -0.19, "DD-PBE0": -0.6, "HISS": -0.29, "HSE06, relaxed": -0.23}]}, {"quantity": "the Fermi level at which the ion at charge +1 would take two electrons and part into a neutral vacancy and a distant ion, from the conduction edge, in eV", "methods_and_checks": ["Plane-wave PAW DFT in our DFT code, in periodic amorphous cells of about 72 metal atoms that a learned potential quenched and r²SCAN relaxed. r²SCAN found the structures, and the hybrids are single points there. DD-PBE0 has 1/ε∞ of exact exchange, and HISS is a double range-separated hybrid. Each site is an O that was chosen at random, apart from its cell's others. \"HSE06, relaxed\" is no single point, but has each structure converged again in HSE06. At each charge DFT relaxed starting structures about the site. Where a first round of those gave a form of the wanted sort, with an even number of electrons, a learned potential proposed more. The lowest form of that sort was taken, which needn't be the lowest in the cell. Where hops were searched, it then settled, step by step, into any lower minimum that it reaches with its charge kept, either over less than 0.2 eV or, if that minimum is no hop away, by a way no higher than its lowest hop. The film wasn't annealed about it. At +1 it's the ion F⁻ at the chosen O's site, or within 2.5 Å of it. At −1, r²SCAN searched for a form that traps two further electrons on metals, of which one lies within 4.2 Å of that site or of the ion. Where there is none, or the level (+1/−1) lies over the conduction edge, it's a shallow donor as far as this search shows, and any such trap is at most metastable. Its starts had the ion at or beside its site, so that form and level are for an ion that has had no time to diffuse away. Parting into a neutral vacancy and a distant ion is often lower, and is estimated apart, where both were calculated. That adds the vacancy's formation energy to that of the added ion that is its cell's lowest in r²SCAN, with no interaction or barrier. Charge 0 wasn't searched, since all three traps of one electron that we tested gave it to the band in a larger cell. A formation energy has the Fermi level at the same method's conduction edge, counts F from ½F₂ and O from ½O₂ at rest, and has Kumagai and Oba's correction for a charge's images. A level (q/q′) is the Fermi level at which those charges' lowest forms tie. Unless they say otherwise, levels are counted from the same method's conduction edge in the perfect cell, with its atoms at rest, so a positive one is in the band. The valence edge is that cell's highest filled level, and a level under it means that the holes would rather be in the band. Two charges' forms may lie at different places, and what is calculated from both then includes the energy of that move. A site that has no such form, as one that traps nothing, has no value. At 30 sites of ten such defects in three compositions, r²SCAN's search was repeated with up to twice the starts and other random shakes. Of their 55 forms, 51 kept their energy within 0.05 eV. The other four differed by 0.3 to 0.5 eV (20 to 35% of r²SCAN's mean gap), two each way, so a search can miss a lower form. The two that fell were among the five traps beside F or Cl, so the level (+1/−1) may well be too high, there by 0.15 eV. In cells four times as large, relaxed again in r²SCAN at the lower cutoff and with no new search, 55 formation energies moved by 0.13 eV, and 39 levels by 0.12 (root mean squares; both about 9% of that gap). Those of charged added O, of two holes and of two trapped electrons moved by up to 0.5. At the same structures, 16 r²SCAN levels differed in VASP by 0.04 eV, and 47 formation energies by 0.08 (root mean squares; 3 and 6% of that gap). From each method's conduction edge, 27 two-electron levels of added O, and of N, F or Cl in an O's place, lay on average 0.60 eV higher in r²SCAN than in the RPA with G₀W₀'s edge, and 0.42 higher in HSE06 (20 and 14% of G₀W₀'s gap). DD-PBE0's and HISS's differed from the RPA's by 2 and 4% of it (root mean squares). No energy or level of this defect in an amorphous film was compared with a measurement, so those and their trends with composition are unchecked. In crystals, the enthalpies of making ZnF₂ and GaF₃ from their metals' oxides and F₂, with O₂ given off, were compared with measured ones, at 298 K and with r²SCAN's harmonic modes. HSE06's were 2.5% off (0.05 eV for each F; a root mean square), within our bar of 0.2 eV, r²SCAN's and DD-PBE0's 3%, and HISS's 6%. In crystalline In₂O₃ and ZnO, r²SCAN's search found no form that traps further electrons. That agrees with measured films of In₂O₃ and (Mg,Zn)O, in which F is a shallow donor, though most of their F gives no carrier. HSE06's gap of amorphous InGaZnO₄ is 21% under measured ones, and DD-PBE0's and HISS's are 8 to 9% over."], "members": [{"member": "cell 1, site 132 (InGa2Zn)", "r²SCAN": 0.49, "HSE06": 0.26, "DD-PBE0": -0.18, "HISS": -0.11, "HSE06, relaxed": 0.23}, {"member": "cell 1, site 136 (Ga3)", "r²SCAN": 1.03, "DD-PBE0": 0.42, "HISS": 0.51, "HSE06, relaxed": 0.82}, {"member": "cell 3, site 118 (InGaZn)", "note": "A form of it settled lower while its hops were searched.", "r²SCAN": 0.92, "HSE06": 0.77, "DD-PBE0": 0.35, "HISS": 0.53, "HSE06, relaxed": 0.75}, {"member": "cell 3, site 150 (InGa2Zn)", "note": "A form of it settled lower while its hops were searched.", "r²SCAN": 0.83, "HSE06": 0.65, "DD-PBE0": 0.23, "HISS": 0.39, "HSE06, relaxed": 0.62}, {"member": "cell 4, site 139 (Ga3)", "r²SCAN": 0.49, "HSE06": 0.29, "DD-PBE0": -0.14, "HISS": -0.02, "HSE06, relaxed": 0.25}, {"member": "cell 4, site 90 (GaZn3)", "note": "A form of it settled lower while its hops were searched.", "r²SCAN": 0.88, "HSE06": 0.72, "DD-PBE0": 0.3, "HSE06, relaxed": 0.67}, {"member": "cell 5, site 157 (In2GaZn)", "r²SCAN": 0.49, "HSE06": 0.31, "DD-PBE0": -0.11, "HISS": 0.1, "HSE06, relaxed": 0.28}, {"member": "cell 6, site 138 (InGa2)", "r²SCAN": 0.63, "HSE06": 0.43, "DD-PBE0": -0.01, "HISS": 0.11, "HSE06, relaxed": 0.39}, {"member": "cell 6, site 161 (InGaZn)", "r²SCAN": 0.61, "HSE06": 0.45, "DD-PBE0": 0.02, "HISS": 0.16, "HSE06, relaxed": 0.41}, {"member": "cell 7, site 159 (Ga2Zn)", "r²SCAN": 0.76, "HSE06": 0.57, "DD-PBE0": 0.14, "HISS": 0.27, "HSE06, relaxed": 0.53}, {"member": "cell 7, site 97 (InGa2)", "r²SCAN": 0.91, "HSE06": 0.7, "DD-PBE0": 0.29, "HISS": 0.48, "HSE06, relaxed": 0.66}, {"member": "cell 8, site 91 (InZn2)", "r²SCAN": 0.33, "HSE06": 0.07, "DD-PBE0": -0.36, "HISS": -0.25, "HSE06, relaxed": 0.05}]}, {"quantity": "the energy of filling the same site's vacancy from ½F₂, from charge 0 to +1, with electrons at the conduction edge, in eV", "methods_and_checks": ["Plane-wave PAW DFT in our DFT code, in periodic amorphous cells of about 72 metal atoms that a learned potential quenched and r²SCAN relaxed. r²SCAN found the structures, and the hybrids are single points there. DD-PBE0 has 1/ε∞ of exact exchange, and HISS is a double range-separated hybrid. Each site is an O that was chosen at random, apart from its cell's others. \"HSE06, relaxed\" is no single point, but has each structure converged again in HSE06. At each charge DFT relaxed starting structures about the site. Where a first round of those gave a form of the wanted sort, with an even number of electrons, a learned potential proposed more. The lowest form of that sort was taken, which needn't be the lowest in the cell. Where hops were searched, it then settled, step by step, into any lower minimum that it reaches with its charge kept, either over less than 0.2 eV or, if that minimum is no hop away, by a way no higher than its lowest hop. The film wasn't annealed about it. At +1 it's the ion F⁻ at the chosen O's site, or within 2.5 Å of it. At −1, r²SCAN searched for a form that traps two further electrons on metals, of which one lies within 4.2 Å of that site or of the ion. Where there is none, or the level (+1/−1) lies over the conduction edge, it's a shallow donor as far as this search shows, and any such trap is at most metastable. Its starts had the ion at or beside its site, so that form and level are for an ion that has had no time to diffuse away. Parting into a neutral vacancy and a distant ion is often lower, and is estimated apart, where both were calculated. That adds the vacancy's formation energy to that of the added ion that is its cell's lowest in r²SCAN, with no interaction or barrier. Charge 0 wasn't searched, since all three traps of one electron that we tested gave it to the band in a larger cell. A formation energy has the Fermi level at the same method's conduction edge, counts F from ½F₂ and O from ½O₂ at rest, and has Kumagai and Oba's correction for a charge's images. A level (q/q′) is the Fermi level at which those charges' lowest forms tie. Unless they say otherwise, levels are counted from the same method's conduction edge in the perfect cell, with its atoms at rest, so a positive one is in the band. The valence edge is that cell's highest filled level, and a level under it means that the holes would rather be in the band. Two charges' forms may lie at different places, and what is calculated from both then includes the energy of that move. A site that has no such form, as one that traps nothing, has no value. At 30 sites of ten such defects in three compositions, r²SCAN's search was repeated with up to twice the starts and other random shakes. Of their 55 forms, 51 kept their energy within 0.05 eV. The other four differed by 0.3 to 0.5 eV (20 to 35% of r²SCAN's mean gap), two each way, so a search can miss a lower form. The two that fell were among the five traps beside F or Cl, so the level (+1/−1) may well be too high, there by 0.15 eV. In cells four times as large, relaxed again in r²SCAN at the lower cutoff and with no new search, 55 formation energies moved by 0.13 eV, and 39 levels by 0.12 (root mean squares; both about 9% of that gap). Those of charged added O, of two holes and of two trapped electrons moved by up to 0.5. At the same structures, 16 r²SCAN levels differed in VASP by 0.04 eV, and 47 formation energies by 0.08 (root mean squares; 3 and 6% of that gap). From each method's conduction edge, 27 two-electron levels of added O, and of N, F or Cl in an O's place, lay on average 0.60 eV higher in r²SCAN than in the RPA with G₀W₀'s edge, and 0.42 higher in HSE06 (20 and 14% of G₀W₀'s gap). DD-PBE0's and HISS's differed from the RPA's by 2 and 4% of it (root mean squares). No energy or level of this defect in an amorphous film was compared with a measurement, so those and their trends with composition are unchecked. In crystals, the enthalpies of making ZnF₂ and GaF₃ from their metals' oxides and F₂, with O₂ given off, were compared with measured ones, at 298 K and with r²SCAN's harmonic modes. HSE06's were 2.5% off (0.05 eV for each F; a root mean square), within our bar of 0.2 eV, r²SCAN's and DD-PBE0's 3%, and HISS's 6%. In crystalline In₂O₃ and ZnO, r²SCAN's search found no form that traps further electrons. That agrees with measured films of In₂O₃ and (Mg,Zn)O, in which F is a shallow donor, though most of their F gives no carrier. HSE06's gap of amorphous InGaZnO₄ is 21% under measured ones, and DD-PBE0's and HISS's are 8 to 9% over."], "members": [{"member": "cell 1, site 132 (InGa2Zn)", "r²SCAN": -4.09, "HSE06": -3.59, "DD-PBE0": -3.23, "HISS": -3.57, "HSE06, relaxed": -3.56}, {"member": "cell 1, site 136 (Ga3)", "r²SCAN": -5.16, "HSE06": -4.78, "DD-PBE0": -4.42, "HISS": -4.83, "HSE06, relaxed": -4.74}, {"member": "cell 3, site 118 (InGaZn)", "r²SCAN": -5.03, "HSE06": -4.74, "DD-PBE0": -4.42, "HISS": -4.98, "HSE06, relaxed": -4.71}, {"member": "cell 3, site 150 (InGa2Zn)", "r²SCAN": -4.85, "HSE06": -4.48, "DD-PBE0": -4.17, "HISS": -4.7, "HSE06, relaxed": -4.46}, {"member": "cell 4, site 139 (Ga3)", "r²SCAN": -4.2, "HSE06": -3.82, "DD-PBE0": -3.46, "HISS": -3.87, "HSE06, relaxed": -3.78}, {"member": "cell 4, site 90 (GaZn3)", "r²SCAN": -4.99, "HSE06": -4.67, "DD-PBE0": -4.35, "HISS": -4.84, "HSE06, relaxed": -4.62}, {"member": "cell 5, site 157 (In2GaZn)", "r²SCAN": -5.0, "HSE06": -4.59, "DD-PBE0": -4.24, "HISS": -4.75, "HSE06, relaxed": -4.55}, {"member": "cell 6, site 138 (InGa2)", "r²SCAN": -4.71, "HSE06": -4.3, "DD-PBE0": -3.92, "HISS": -4.28, "HSE06, relaxed": -4.25}, {"member": "cell 6, site 161 (InGaZn)", "r²SCAN": -4.67, "HSE06": -4.34, "DD-PBE0": -3.98, "HISS": -4.38, "HSE06, relaxed": -4.3}, {"member": "cell 7, site 159 (Ga2Zn)", "r²SCAN": -4.92, "HSE06": -4.51, "DD-PBE0": -4.14, "HISS": -4.46, "HSE06, relaxed": -4.48}, {"member": "cell 7, site 97 (InGa2)", "r²SCAN": -5.23, "HSE06": -4.78, "DD-PBE0": -4.44, "HISS": -4.88, "HSE06, relaxed": -4.74}, {"member": "cell 8, site 91 (InZn2)", "r²SCAN": -4.14, "HSE06": -3.62, "DD-PBE0": -3.23, "HISS": -3.53, "HSE06, relaxed": -3.59}], "agreement": {"margin": 0.05, "all methods": {"on_each_member's_sign": {"agree": 12, "disagree": 0}, "on_each_pair's_order": {"agree": 54, "disagree": 3, "too_close_to_tell": 9}}, "HSE06 against r²SCAN": {"on_each_member's_sign": {"agree": 12, "disagree": 0}, "on_each_pair's_order": {"agree": 57, "disagree": 0, "too_close_to_tell": 9}, "mean_difference": 0.397, "mean_absolute_difference_as_percent_of_the_mean_size": 8.4, "mean_absolute_difference_in_changes_between_members_as_percent_of_their_mean_size": 17.6}, "DD-PBE0 against r²SCAN": {"on_each_member's_sign": {"agree": 12, "disagree": 0}, "on_each_pair's_order": {"agree": 57, "disagree": 0, "too_close_to_tell": 9}, "mean_difference": 0.749, "mean_absolute_difference_as_percent_of_the_mean_size": 15.8, "mean_absolute_difference_in_changes_between_members_as_percent_of_their_mean_size": 22.2}, "HISS against r²SCAN": {"on_each_member's_sign": {"agree": 12, "disagree": 0}, "on_each_pair's_order": {"agree": 54, "disagree": 3, "too_close_to_tell": 9}, "mean_difference": 0.327, "mean_absolute_difference_as_percent_of_the_mean_size": 6.9, "mean_absolute_difference_in_changes_between_members_as_percent_of_their_mean_size": 42.3}, "HSE06, relaxed against r²SCAN": {"on_each_member's_sign": {"agree": 12, "disagree": 0}, "on_each_pair's_order": {"agree": 57, "disagree": 0, "too_close_to_tell": 9}, "mean_difference": 0.434, "mean_absolute_difference_as_percent_of_the_mean_size": 9.1, "mean_absolute_difference_in_changes_between_members_as_percent_of_their_mean_size": 17.5}}}, {"quantity": "the energy of filling the same site's vacancy from ½F₂, from charge +2 to +1, with electrons at the conduction edge, in eV", "methods_and_checks": ["Plane-wave PAW DFT in our DFT code, in periodic amorphous cells of about 72 metal atoms that a learned potential quenched and r²SCAN relaxed. r²SCAN found the structures, and the hybrids are single points there. DD-PBE0 has 1/ε∞ of exact exchange, and HISS is a double range-separated hybrid. Each site is an O that was chosen at random, apart from its cell's others. \"HSE06, relaxed\" is no single point, but has each structure converged again in HSE06. At each charge DFT relaxed starting structures about the site. Where a first round of those gave a form of the wanted sort, with an even number of electrons, a learned potential proposed more. The lowest form of that sort was taken, which needn't be the lowest in the cell. Where hops were searched, it then settled, step by step, into any lower minimum that it reaches with its charge kept, either over less than 0.2 eV or, if that minimum is no hop away, by a way no higher than its lowest hop. The film wasn't annealed about it. At +1 it's the ion F⁻ at the chosen O's site, or within 2.5 Å of it. At −1, r²SCAN searched for a form that traps two further electrons on metals, of which one lies within 4.2 Å of that site or of the ion. Where there is none, or the level (+1/−1) lies over the conduction edge, it's a shallow donor as far as this search shows, and any such trap is at most metastable. Its starts had the ion at or beside its site, so that form and level are for an ion that has had no time to diffuse away. Parting into a neutral vacancy and a distant ion is often lower, and is estimated apart, where both were calculated. That adds the vacancy's formation energy to that of the added ion that is its cell's lowest in r²SCAN, with no interaction or barrier. Charge 0 wasn't searched, since all three traps of one electron that we tested gave it to the band in a larger cell. A formation energy has the Fermi level at the same method's conduction edge, counts F from ½F₂ and O from ½O₂ at rest, and has Kumagai and Oba's correction for a charge's images. A level (q/q′) is the Fermi level at which those charges' lowest forms tie. Unless they say otherwise, levels are counted from the same method's conduction edge in the perfect cell, with its atoms at rest, so a positive one is in the band. The valence edge is that cell's highest filled level, and a level under it means that the holes would rather be in the band. Two charges' forms may lie at different places, and what is calculated from both then includes the energy of that move. A site that has no such form, as one that traps nothing, has no value. At 30 sites of ten such defects in three compositions, r²SCAN's search was repeated with up to twice the starts and other random shakes. Of their 55 forms, 51 kept their energy within 0.05 eV. The other four differed by 0.3 to 0.5 eV (20 to 35% of r²SCAN's mean gap), two each way, so a search can miss a lower form. The two that fell were among the five traps beside F or Cl, so the level (+1/−1) may well be too high, there by 0.15 eV. In cells four times as large, relaxed again in r²SCAN at the lower cutoff and with no new search, 55 formation energies moved by 0.13 eV, and 39 levels by 0.12 (root mean squares; both about 9% of that gap). Those of charged added O, of two holes and of two trapped electrons moved by up to 0.5. At the same structures, 16 r²SCAN levels differed in VASP by 0.04 eV, and 47 formation energies by 0.08 (root mean squares; 3 and 6% of that gap). From each method's conduction edge, 27 two-electron levels of added O, and of N, F or Cl in an O's place, lay on average 0.60 eV higher in r²SCAN than in the RPA with G₀W₀'s edge, and 0.42 higher in HSE06 (20 and 14% of G₀W₀'s gap). DD-PBE0's and HISS's differed from the RPA's by 2 and 4% of it (root mean squares). No energy or level of this defect in an amorphous film was compared with a measurement, so those and their trends with composition are unchecked. In crystals, the enthalpies of making ZnF₂ and GaF₃ from their metals' oxides and F₂, with O₂ given off, were compared with measured ones, at 298 K and with r²SCAN's harmonic modes. HSE06's were 2.5% off (0.05 eV for each F; a root mean square), within our bar of 0.2 eV, r²SCAN's and DD-PBE0's 3%, and HISS's 6%. In crystalline In₂O₃ and ZnO, r²SCAN's search found no form that traps further electrons. That agrees with measured films of In₂O₃ and (Mg,Zn)O, in which F is a shallow donor, though most of their F gives no carrier. HSE06's gap of amorphous InGaZnO₄ is 21% under measured ones, and DD-PBE0's and HISS's are 8 to 9% over."], "members": [{"member": "cell 1, site 132 (InGa2Zn)", "r²SCAN": -4.32, "HSE06": -4.33, "DD-PBE0": -4.85, "HISS": -5.06, "HSE06, relaxed": -4.36}, {"member": "cell 1, site 136 (Ga3)", "r²SCAN": -4.27, "HSE06": -4.27, "DD-PBE0": -4.78, "HISS": -4.89, "HSE06, relaxed": -4.31}, {"member": "cell 3, site 118 (InGaZn)", "r²SCAN": -4.75, "HSE06": -4.82, "DD-PBE0": -5.32, "HISS": -5.52, "HSE06, relaxed": -4.85}, {"member": "cell 3, site 150 (InGa2Zn)", "r²SCAN": -4.81, "HSE06": -4.91, "DD-PBE0": -5.46, "HISS": -5.74, "HSE06, relaxed": -4.94}, {"member": "cell 4, site 139 (Ga3)", "r²SCAN": -4.86, "HSE06": -4.98, "DD-PBE0": -5.5, "HISS": -5.75, "HSE06, relaxed": -5.0}, {"member": "cell 4, site 90 (GaZn3)", "r²SCAN": -4.31, "HSE06": -4.42, "DD-PBE0": -4.94, "HISS": -5.12, "HSE06, relaxed": -4.47}, {"member": "cell 5, site 157 (In2GaZn)", "r²SCAN": -5.35, "HSE06": -5.38, "DD-PBE0": -5.9, "HISS": -6.08, "HSE06, relaxed": -5.4}, {"member": "cell 6, site 138 (InGa2)", "r²SCAN": -4.29, "HSE06": -4.29, "DD-PBE0": -4.82, "HISS": -5.03, "HSE06, relaxed": -4.31}, {"member": "cell 6, site 161 (InGaZn)", "r²SCAN": -5.42, "HSE06": -5.49, "DD-PBE0": -6.0, "HISS": -6.15, "HSE06, relaxed": -5.53}, {"member": "cell 7, site 159 (Ga2Zn)", "r²SCAN": -4.65, "HSE06": -4.65, "DD-PBE0": -5.16, "HISS": -5.39, "HSE06, relaxed": -4.67}, {"member": "cell 7, site 97 (InGa2)", "r²SCAN": -4.13, "HSE06": -4.07, "DD-PBE0": -4.6, "HISS": -4.86, "HSE06, relaxed": -4.09}, {"member": "cell 8, site 91 (InZn2)", "r²SCAN": -4.78, "HSE06": -4.76, "DD-PBE0": -5.25, "HISS": -5.3, "HSE06, relaxed": -4.77}], "agreement": {"margin": 0.05, "all methods": {"on_each_member's_sign": {"agree": 12, "disagree": 0}, "on_each_pair's_order": {"agree": 55, "disagree": 1, "too_close_to_tell": 10}}, "HSE06 against r²SCAN": {"on_each_member's_sign": {"agree": 12, "disagree": 0}, "on_each_pair's_order": {"agree": 57, "disagree": 0, "too_close_to_tell": 9}, "mean_difference": -0.0358, "mean_absolute_difference_as_percent_of_the_mean_size": 1.1, "mean_absolute_difference_in_changes_between_members_as_percent_of_their_mean_size": 13.9}, "DD-PBE0 against r²SCAN": {"on_each_member's_sign": {"agree": 12, "disagree": 0}, "on_each_pair's_order": {"agree": 57, "disagree": 0, "too_close_to_tell": 9}, "mean_difference": -0.553, "mean_absolute_difference_as_percent_of_the_mean_size": 11.9, "mean_absolute_difference_in_changes_between_members_as_percent_of_their_mean_size": 15.2}, "HISS against r²SCAN": {"on_each_member's_sign": {"agree": 12, "disagree": 0}, "on_each_pair's_order": {"agree": 55, "disagree": 1, "too_close_to_tell": 10}, "mean_difference": -0.746, "mean_absolute_difference_as_percent_of_the_mean_size": 16.0, "mean_absolute_difference_in_changes_between_members_as_percent_of_their_mean_size": 24.2}, "HSE06, relaxed against r²SCAN": {"on_each_member's_sign": {"agree": 12, "disagree": 0}, "on_each_pair's_order": {"agree": 57, "disagree": 0, "too_close_to_tell": 9}, "mean_difference": -0.0633, "mean_absolute_difference_as_percent_of_the_mean_size": 1.5, "mean_absolute_difference_in_changes_between_members_as_percent_of_their_mean_size": 15.6}}}, {"quantity": "the barrier of the lowest hop found at charge +1 (F moves to another place), in eV", "methods_and_checks": ["Plane-wave PAW DFT in our DFT code, in periodic amorphous cells of about 72 metal atoms that a learned potential quenched and r²SCAN relaxed. r²SCAN found the structures, and the hybrids are single points there. DD-PBE0 has 1/ε∞ of exact exchange, and HISS is a double range-separated hybrid. Each site is an O that was chosen at random, apart from its cell's others. \"HSE06, relaxed\" is no single point, but has each structure converged again in HSE06. At each charge DFT relaxed starting structures about the site. Where a first round of those gave a form of the wanted sort, with an even number of electrons, a learned potential proposed more. The lowest form of that sort was taken, which needn't be the lowest in the cell. Where hops were searched, it then settled, step by step, into any lower minimum that it reaches with its charge kept, either over less than 0.2 eV or, if that minimum is no hop away, by a way no higher than its lowest hop. The film wasn't annealed about it. At +1 it's the ion F⁻ at the chosen O's site, or within 2.5 Å of it. At −1, r²SCAN searched for a form that traps two further electrons on metals, of which one lies within 4.2 Å of that site or of the ion. Where there is none, or the level (+1/−1) lies over the conduction edge, it's a shallow donor as far as this search shows, and any such trap is at most metastable. Its starts had the ion at or beside its site, so that form and level are for an ion that has had no time to diffuse away. Parting into a neutral vacancy and a distant ion is often lower, and is estimated apart, where both were calculated. That adds the vacancy's formation energy to that of the added ion that is its cell's lowest in r²SCAN, with no interaction or barrier. Charge 0 wasn't searched, since all three traps of one electron that we tested gave it to the band in a larger cell. A hop moves the defect by over 1.5 Å, or changes which anions are bonded to each other. It keeps its charge all the way, and in r²SCAN has a barrier back of at least 0.15 eV. Ways on which the charge leaves for a band weren't aimed at, and don't count. A move of under 2.5 Å counts only if the ion both loses a metal and gains one. Changing places with an O was hardly searched. A hop may only cross the void that it's in, and leaving that can take several times as much, so the lowest doesn't show how mobile it is. Its hops were aimed at places between the film's atoms. Most leave its own site vacant, though an O may move in. Those by way of a second vacancy, which may be far lower, weren't searched. A hop's barrier is r²SCAN's highest saddle over the start, with no zero-point energy or correction for images. Where it has several, those within 0.1 eV of that one were tested too, and some lower ones, as where its prefactor is large. Its rate adds the waiting time over any of them that lengthens the wait by a quarter or more in some method. An untested one may still be the slowest. A rate is along that one way, and counts no time in any minimum but the start. A hop's end may fall further. A single hop may be undone, so these aren't the activation energies of diffusion. A hop is a site's lowest of its sort in r²SCAN, even where the defect would sooner ionise. A site has no value where none of that sort was converged, and may have none where its search suggests a lower one, so those that have one needn't be typical. Nor has it one in a method in which the hop is shallow, with a filled level at its start or a counted saddle over the conduction edge or within 0.3 eV of it. Of a site's hops that end with the same sort of bonds among anions, only the lowest counts, and none does where a lower way was left unjoined. At 14 sites of seven such defects in two compositions, r²SCAN's search was repeated with about twice the starts and paths. Two, of F and Cl in an O's place, found lower starts and hadn't ended. Of the others' 14 lowest barriers, eight stayed within 0.05 eV, and six fell, by 3 to 23%, so a lower hop is often missed. Converged again in cells four times as large, in r²SCAN at the lower cutoff, 13 barriers moved by 0.06 eV (root mean square; 4% of their mean), and one of them by about 20%. Another, which moves 26 atoms, didn't converge there. At the same structures, 94 r²SCAN barriers, none of them O₂'s, differed in VASP by 0.05 eV (root mean square; 4% of their mean), and the oxide ion's by 9%. Against the RPA at the same structures, 131 barriers of F, Cl, N₂ and the oxide ion differed by 8% in r²SCAN, 4% in HSE06, 5% in DD-PBE0 and 14% in HISS (root mean squares, over their mean of 1.3 eV). These defects' prefactors weren't tested, and nor was the harmonic approximation. We know of no measured barrier or rate that is surely this defect's, so these values are unchecked."], "members": [{"member": "cell 1, site 132 (InGa2Zn)", "note": "Its own metals are InGaZn.", "r²SCAN": 2.11, "HSE06": 2.15, "DD-PBE0": 2.18, "HISS": 2.3, "HSE06, relaxed": 2.16}, {"member": "cell 1, site 136 (Ga3)", "note": "Its own metals are GaZn.", "r²SCAN": 1.91, "HSE06": 2.01, "DD-PBE0": 2.04, "HISS": 2.12, "HSE06, relaxed": 2.01}, {"member": "cell 2, site 98 (InGaZn)", "note": "Its own metals are InGa.", "r²SCAN": 1.68, "HSE06": 1.79, "DD-PBE0": 1.84, "HISS": 2.0, "HSE06, relaxed": 1.78}, {"member": "cell 3, site 118 (InGaZn)", "note": "Its own metals are GaZn. It starts from a lower form than the first search's, into which it settled.", "r²SCAN": 1.79, "HSE06": 1.89, "DD-PBE0": 1.89, "HISS": 1.96, "HSE06, relaxed": 1.89}, {"member": "cell 3, site 150 (InGa2Zn)", "note": "Its own metals are InGaZn. It starts from a lower form than the first search's, into which it settled.", "r²SCAN": 1.86, "HSE06": 1.94, "DD-PBE0": 1.97, "HISS": 2.11, "HSE06, relaxed": 1.93}, {"member": "cell 4, site 139 (Ga3)", "note": "Its own metals are Ga2.", "r²SCAN": 1.21, "HSE06": 1.32, "DD-PBE0": 1.4, "HISS": 1.62, "HSE06, relaxed": 1.32}, {"member": "cell 4, site 90 (GaZn3)", "note": "Its own metals are Zn3.", "r²SCAN": 1.57, "HSE06": 1.73, "DD-PBE0": 1.78, "HISS": 1.99, "HSE06, relaxed": 1.74}, {"member": "cell 5, site 157 (In2GaZn)", "note": "Its own metals are In2Zn.", "r²SCAN": 1.98, "HSE06": 2.02, "DD-PBE0": 2.07, "HISS": 2.22, "HSE06, relaxed": 2.02}, {"member": "cell 6, site 138 (InGa2)", "r²SCAN": 1.39, "HSE06": 1.4, "DD-PBE0": 1.42, "HISS": 1.51, "HSE06, relaxed": 1.4}, {"member": "cell 6, site 161 (InGaZn)", "note": "Its own metals are GaZn.", "r²SCAN": 2.62, "HSE06": 2.65, "DD-PBE0": 2.65, "HISS": 2.67, "HSE06, relaxed": 2.66}, {"member": "cell 7, site 159 (Ga2Zn)", "note": "Its own metals are Ga2.", "r²SCAN": 1.93, "HSE06": 1.96, "DD-PBE0": 1.99, "HISS": 2.1, "HSE06, relaxed": 1.96}, {"member": "cell 7, site 97 (InGa2)", "r²SCAN": 1.2, "HSE06": 1.17, "DD-PBE0": 1.19, "HISS": 1.32}, {"member": "cell 8, site 113 (Ga2Zn)", "note": "Its own metals are GaZn. Its defect led to a lower form of the cell.", "r²SCAN": 1.86, "HSE06": 1.92, "DD-PBE0": 1.91, "HISS": 1.92, "HSE06, relaxed": 1.92}, {"member": "cell 8, site 91 (InZn2)", "r²SCAN": 1.19, "HSE06": 1.21, "DD-PBE0": 1.23, "HISS": 1.3, "HSE06, relaxed": 1.2}]}]}